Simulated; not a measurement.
{"formula": "Na3CrTi2S6", "space_group": "C2/m", "property": "Bader charges", "method": {"name": "r²SCAN, with Bader's analysis of the density", "program": "our DFT code", "known_error": "In our tests on over 100 crystals, our DFT code's and VASP's mean charges of an element differed by 0.01 e in the median, and by about 0.3 e at most, in perchlorates, where our DFT code's match a calculation with all the electrons."}, "notes": ["A Bader charge is not an oxidation state: in a salt it's usually smaller, and in an alloy it also counts how the atoms share the space.", "Our own script averages the atoms' charges, and gives any maximum of the density on a bond between two like atoms of a non-metal or metalloid to those atoms.", "Electrons between the atoms, as in an electride, count as an atom's unless the density has a maximum there.", "The remaining notes are on the crystal's structure and ground state.", "Without a U, r²SCAN can turn an insulating sulfide or selenide with moments into a metal, as r²SCAN did GaV₄S₈ in our tests, though most such metals had no gap in HSE06 either.", "r²SCAN can give a metal moments that are too large, or that the real one lacks, and can choose the wrong order."], "caution": "The crystal's structure or ground state is in some doubt; see the notes after the results.", "structure": {"cell": {"a": 6.178, "b": 10.704, "c": 6.888, "beta": 107.28}, "sites": [["Na", "2a", 0, 0, 0], ["Na", "4g", 0, 0.3296, 0], ["Cr", "2d", 0, 0.5, 0.5], ["Ti", "4h", 0, 0.1595, 0.5], ["S", "4i", 0.2478, 0, 0.7135], ["S", "8j", 0.2319, 0.337, 0.7072]], "relaxed_in": "r²SCAN", "starting_structure": "a calculated one from the Alexandria database"}, "values": {"mean_charges_e": {"Na": 0.86, "Cr": 1.42, "Ti": 1.75, "S": -1.25}, "mean_basin_volumes_Å3": {"Na": 8.8, "Cr": 9.7, "Ti": 9.7, "S": 27.0}}, "ground_state": {"method": "r²SCAN", "program": "our DFT code", "energy_above_hull_meV_per_atom": 15, "magnetic_order": "ferrimagnetic", "kind_of_order_is_decided_in_this_method": false}, "notes_on_the_results": {"notes": ["The remaining notes are on the crystal's structure and ground state.", "The magnetic order is undecided, since the lowest states are too close to rank with confidence."]}, "run_times": {"this_property": ["Our DFT code, r²SCAN single point with Bader charges (12 atoms, 8×8×8 k-mesh, spin-polarised): 58 s on 16 vCPUs (Intel Xeon)."]}}